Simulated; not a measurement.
{"formula": "SrNiIr", "space_group": "Imma", "property": "magnetic ground state among collinear orders", "method": {"name": "r²SCAN", "program": "dft", "known_error": "On metals of V to Ni other than oxides and halides in our tests, it told rightly whether a magnet has a net moment or is an antiferromagnet in 82 of 96, made strong magnets' net moments 14% too large on average, and gave moments to 13 of 22 that have no magnetic order. Its competing phases and elements may have used any of our builds. Put on one zero, their energies agreed within 0.13 meV per atom in nine of ten, but about one magnetic run in fifty ended in another state."}, "notes": ["The moments are spins alone, and a site's is that within a sphere whose radius is about 0.4 of its atom's shortest bond.", "The values with spin–orbit coupling rest on a further run, with no atom moved and the spins started along c. All the others leave it out.", "Moments that are too large can reverse the polarisation's sign, as they do in iron.", "In our tests r²SCAN made most magnetic metals' net moments too large, a few by over half. A weak moment can be several times too large, and even a large one may not be real."], "caution": "Some of these results are doubtful; see the notes after them.", "structure": {"cell": {"a": 5.251, "b": 5.389, "c": 7.565}, "sites": [["Sr", "4e", 0, 0.25, 0.6231], ["Ni", "4a", 0, 0, 0], ["Ir", "4c", 0.25, 0.25, 0.25]], "relaxed_in": "r²SCAN", "starting_structure": "a calculated one from the Alexandria database"}, "values": {"magnetic_order": "ferromagnetic", "kind_of_order_is_decided_in_this_method": true, "net_moment_μB_per_formula_unit": 0.32, "magnetisation_T": 0.07, "site_moments_μB": {"Ni": 0.3, "Ir": 0.08}, "spin_polarisation_at_fermi_level_percent": -6, "with_spin_orbit": {"sizes_of_spin_moments_μB": {"Ni": 0.28}, "net_spin_moment_μB_per_formula_unit": 0.31}, "without_it_on_the_same_k_points": {"sizes_of_spin_moments_μB": {"Ni": 0.31}, "net_spin_moment_μB_per_formula_unit": 0.32}, "list_of_orders": [{"order": "parallel spins", "energy_meV_per_magnetic_atom": 0}, {"order": "spins opposed in half of the Ni–Ni pairs at 4.60 Å", "energy_meV_per_magnetic_atom": 5.9}, {"order": "spins opposed in all of the Ni–Ni pairs at 4.60 Å (0.2 μB on Ni)", "energy_meV_per_magnetic_atom": 6.6}, {"order": "no moments", "energy_meV_per_magnetic_atom": 7.4}]}, "ground_state": {"method": "r²SCAN", "program": "dft", "energy_above_hull_meV_per_atom": 58}, "notes_on_the_results": {"notes": ["By their coarse meshes of k-points, the list's energies can be several meV off.", "The polarisation is averaged over about 0.1 eV, and is negative since it favours the minority spin.", "DFT often gives a metal weak moments that the real one lacks, so this one's may not be real.", "This is the lowest state found from nine collinear starts. The list's distances and energies, per Ni, are from rougher runs with fewer k-points, on the structure relaxed from parallel spins. With the two compared states relaxed and with the full k-points, the best other state lies 5.0 meV per Ni higher."]}}